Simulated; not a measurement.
{"material": "Tm on AlGaAs₂(001)", "family": "semiconductors under one contact", "design": {"semiconductor": "AlGaAs2", "face": "(001)", "contact": "Tm"}, "name": "Tm on AlGaAs₂(001)", "semiconductor": "AlGaAs2", "semiconductor_face": "(001)", "contact": "Tm", "contact_structure": "hcp", "contact_space_group": "P6_3/mmc", "spin": "none, so any magnetic order is left out", "terminating_element": null, "segregated_element": null, "method": "Periodic cells of alternating semiconductor and contact, each with two interfaces and its own orientation of the contact, which takes the strain. The learned potential PET-MAD chose each cell's endings and arrangement. Our DFT code then relaxed all but the semiconductor's middle in r²SCAN (PAW, 480 eV). A barrier joins r²SCAN's Fermi level to the bulk's HSE06 band edges through the electrostatic potential in that middle, with spin–orbit coupling in the valence edge. It and the interface energy are means of the cell's two interfaces. The interface energy is against the bulk semiconductor and the strained contact, whose strain energy is the learned potential's, at the chemical potentials given, which are in the middle of any range that is left free, and against the pure element for any added atoms. That with no reservoir has each cell at the potentials that favour it least, of those that the two crystals allow with the difference between the two mixed elements held as given. A relaxation has settled once its forces are under 0.12 eV/Å and the next step promises under 0.03 eV, or once they are under 0.35 eV/Å and two steps have gained under 0.03 eV.", "check_against_measurements": {"summary": "The calculated electron barriers were compared with 84 published values, for cleanly laid metals and a few silicides on 16 semiconductors, and their difference between two semiconductors under one contact was 0.42 eV off (root mean square), or 0.38 eV without two partly finished cases. Diamond, SiC, GaN and ZnO were then set aside, as their barriers had been 0.6 to 1.2 eV off in separate checks of changing the contact, and on the other eleven it was 0.30 eV off, against 0.58 eV for predicting none, with barriers that were 0.16 eV too low on average, and nearly 0.4 eV on ZnS, ZnTe and CdTe. The difference between two contacts on one III–V crystal was worse than predicting none, and so was that between two nitrides or other such compounds on Si or Ge. On Ge, counting a later comparison, six of the seven contacts that were calculated under 0.35 eV measure 0.49 to 0.60. The ordered alloys, InAs, GaSb, AlSb, AlP, BP, BAs, BeTe, CdSe, the polar faces of CdS, compound contacts on any of these but Si and Ge, hole barriers, interface energies and the effect of changing the face are unchecked.", "properties": {"electron barrier": {"bar": "missed, with an error in a change of 0.42 eV, against a bar of 0.40 and 1.50 for predicting no change, once two partly finished cases are counted", "least_change_taken_as_resolved": "0.45 eV"}}, "failed": {"a barrier's change between two contacts on one III–V crystal": "an error in a change of 0.22 eV, against a bar of 0.40 and 0.17 for predicting no change", "a barrier's change between two nitrides or other such compounds on Si or Ge": "an error in a change of 0.36 eV, against a bar of 0.40 and 0.26 for predicting no change"}}, "known_limit": "Where our DFT code holds a lanthanide's 4f shell in the core, it uses pslibrary's PAW files with an added f projector. That projector was set by agreement with VASP, so a repeat in VASP isn't wholly independent.", "notes": ["arsenic's chemical potential is against its layers as r²SCAN relaxed them, which lie much further apart than in grey arsenic", "the 4f electrons of Tm are held in the core, as for a trivalent atom", "every interface is clean and at 0 K; the search lets the outer 3 to 4 Å of each crystal mix, which for a reactive metal can take up most or all of the contact, as that may be only 11 Å thick", "the search is short and can miss the lowest arrangement, and the barriers have no image lowering or band bending", "the k-mesh is shifted to leave out the zone's centre, so states at a band's very edge aren't sampled; a negative barrier means that the Fermi level lies in the band, and its size is rough", "VASP supplied the band edges' small steps from the k-mesh to the true extrema, and the spin–orbit shift", "the learned potential was given Y in place of Tm", "the two mixed elements' chemical potentials differ as the energies of formation of AlAs and GaAs do, or as nearly as the contact allows", "AlGaAs₂ is an ordered crystal, which stands for the alloy with equal parts", "a parent compound's calculated gap is 0.2 to 0.4 eV too narrow, so this crystal's is probably narrower than the real alloy's"], "caution": "Some of these results are doubtful; see the notes after them.", "electron_barrier_eV": 0.36, "hole_barrier_eV": 1.38, "hse06_band_gap_eV": 1.74, "interface_energy_J_per_m2": -2.5, "interface_energy_with_no_reservoir_J_per_m2": -2.19, "values_are": "means over the cells", "cells_without_a_result": 0, "barrier_standard_error_eV": 0.14, "barrier_standard_error_is": "from the difference between a cell's two interfaces", "chemical_potentials_against_the_elements_eV": {"Al": -0.79, "Ga": -0.45, "As": -0.45, "Tm": 0.0}, "cells": [{"contact_face": "(10-10)", "contact_strains_percent": [6.3, 3.1], "area_angstrom2": 64.5, "formula": "Al16As36Ga15Tm27", "electron_barrier_eV": 0.16, "hole_barrier_eV": 1.58, "interface_energy_J_per_m2": -2.47, "rough_electron_barriers_at_the_semiconductors_upper_and_lower_faces_from_the_field_in_its_middle_eV": [-0.19, 0.5], "k_mesh": [6, 2, 1], "largest_force_eV_per_angstrom": 0.068, "relaxation_settled": true, "thickest_mixed_layer_angstrom": 5.9, "contact_atoms": 27, "contact_atoms_over_3.6_angstrom_from_the_semiconductors": 2, "structure_from_the_learned_potential": {"lattice_angstrom": [[4.015, 4.015, 0.0], [-8.029, 8.029, 0.0], [-2.235, 1.922, 35.768]], "species": ["Tm", "Tm", "As", "Tm", "Tm", "Tm", "Ga", "As", "Tm", "Tm", "Tm", "As", "Tm", "As", "As", "Al", "Al", "Al", "Al", "As", "As", "As", "As", "Ga", "Ga", "Ga", "Ga", "As", "As", "As", "As", "Al", "Al", "Al", "Al", "As", "As", "As", "As", "Ga", "Ga", "Ga", "Ga", "As", "As", "As", "As", "Al", "Al", "Al", "Al", "As", "As", "As", "As", "Ga", "Ga", "Ga", "Ga", "As", "As", "As", "As", "Al", "Al", "Al", "Al", "As", "As", "As", "As", "Tm", "Tm", "Tm", "Tm", "Ga", "Tm", "Tm", "Tm", "As", "As", "Ga", "Tm", "Tm", "As", "Tm", "Tm", "Tm", "Tm", "Tm", "Tm", "Tm", "Tm", "Tm"], "cartesian_positions_angstrom": [[-4.802, 10.071, -16.231], [0.596, 4.796, -16.019], [-3.724, 5.534, -15.015], [-1.671, 7.501, -14.494], [-6.031, 7.324, -14.709], [-1.91, 3.354, -14.332], [3.049, 4.372, -14.258], [1.003, 2.362, -14.255], [-4.416, 9.832, -12.497], [0.752, 4.8, -12.323], [-3.895, 5.632, -12.186], [-6.014, 7.452, -11.802], [0.064, 1.38, -11.63], [-2.021, 7.786, -11.553], [-1.841, 3.67, -11.392], [2.061, 3.092, -10.114], [-1.871, 5.862, -9.916], [-2.059, 9.838, -9.964], [1.979, 5.858, -9.575], [-4.093, 10.098, -8.673], [-3.997, 5.955, -8.614], [0.18, 2.056, -8.568], [-0.056, 6.039, -8.342], [-4.07, 8.061, -7.213], [-7.94, 8.054, -7.14], [0.013, 3.974, -7.023], [-4.053, 4.078, -7.012], [-2.085, 8.048, -5.701], [-5.987, 8.019, -5.688], [2.07, 4.016, -5.694], [-2.019, 4.009, -5.657], [-2.007, 6.022, -4.256], [-2.007, 10.037, -4.256], [2.007, 2.007, -4.256], [2.007, 6.022, -4.256], [0.0, 6.022, -2.844], [-4.015, 6.022, -2.844], [-4.015, 10.037, -2.844], [0.0, 2.007, -2.844], [0.0, 8.029, -1.422], [-4.015, 8.029, -1.422], [0.0, 0.0, -1.422], [0.0, 4.015, -1.422], [-2.007, 8.029, 0.0], [-6.022, 8.029, 0.0], [2.007, 4.015, 0.0], [-2.007, 4.015, 0.0], [-2.007, 6.022, 1.411], [-2.007, 10.037, 1.411], [2.007, 2.007, 1.411], [2.007, 6.022, 1.411], [0.0, 6.022, 2.822], [-4.015, 6.022, 2.822], [-4.015, 10.037, 2.822], [0.0, 2.007, 2.822], [0.0, 8.029, 4.245], [-4.015, 8.029, 4.245], [0.0, 0.0, 4.245], [0.0, 4.015, 4.245], [-2.012, 8.026, 5.706], [-6.027, 8.061, 5.725], [2.014, 4.0, 5.717], [-2.005, 3.962, 5.678], [-6.024, 6.041, 7.07], [-6.062, 10.057, 7.157], [-1.969, 5.965, 7.038], [1.964, 6.003, 7.103], [-0.018, 5.963, 8.639], [-3.977, 6.031, 8.687], [-3.993, 10.067, 8.808], [-0.106, 1.988, 8.854], [-1.952, 8.025, 9.355], [-5.988, 8.051, 9.482], [1.92, 3.97, 9.586], [-2.125, 3.995, 9.683], [-1.398, 7.871, 12.066], [-3.833, 6.3, 12.1], [-3.786, 9.912, 12.116], [-0.092, 1.857, 11.971], [2.059, 3.781, 12.362], [-5.984, 8.069, 12.272], [-2.754, 3.66, 12.49], [-0.342, 5.253, 12.941], [-0.901, 8.258, 14.879], [-3.703, 9.308, 15.46], [-3.144, 6.54, 16.605], [-6.067, 7.596, 15.083], [-1.687, 2.655, 15.046], [-5.193, 9.171, 18.134], [1.944, 3.003, 15.082], [-0.087, 5.233, 16.692], [-5.897, 5.772, 18.212], [-0.375, 0.904, 17.523], [-2.499, 3.5, 18.728]]}, "structure_relaxed_in_r2scan": {"lattice_angstrom": [[4.015, 4.015, 0.0], [-8.029, 8.029, 0.0], [-2.207, 1.948, 35.151]], "species": ["Tm", "Tm", "As", "Tm", "Tm", "Tm", "Ga", "As", "Tm", "Tm", "Tm", "As", "Tm", "As", "As", "Al", "Al", "Al", "Al", "As", "As", "As", "As", "Ga", "Ga", "Ga", "Ga", "As", "As", "As", "As", "Al", "Al", "Al", "Al", "As", "As", "As", "As", "Ga", "Ga", "Ga", "Ga", "As", "As", "As", "As", "Al", "Al", "Al", "Al", "As", "As", "As", "As", "Ga", "Ga", "Ga", "Ga", "As", "As", "As", "As", "Al", "Al", "Al", "Al", "As", "As", "As", "As", "Tm", "Tm", "Tm", "Tm", "Ga", "Tm", "Tm", "Tm", "As", "As", "Ga", "Tm", "Tm", "As", "Tm", "Tm", "Tm", "Tm", "Tm", "Tm", "Tm", "Tm", "Tm"], "cartesian_positions_angstrom": [[-4.813, 10.121, -16.171], [0.69, 4.875, -15.893], [-3.752, 5.518, -14.774], [-1.586, 7.364, -14.303], [-6.013, 7.328, -14.632], [-1.876, 3.406, -14.246], [3.101, 4.39, -14.164], [1.04, 2.381, -14.178], [-4.405, 9.882, -12.475], [0.801, 4.729, -12.321], [-3.894, 5.63, -12.022], [-6.004, 7.473, -11.776], [0.094, 1.409, -11.603], [-2.059, 7.823, -11.472], [-1.834, 3.678, -11.386], [2.094, 3.128, -10.16], [-1.851, 5.87, -9.888], [-2.108, 9.868, -9.925], [1.996, 5.827, -9.589], [-4.136, 10.11, -8.628], [-4.011, 5.966, -8.606], [0.197, 2.031, -8.557], [-0.029, 6.033, -8.327], [-4.08, 8.067, -7.206], [-7.964, 8.049, -7.128], [0.014, 3.952, -7.041], [-4.056, 4.079, -7.026], [-2.082, 8.044, -5.687], [-6.002, 8.02, -5.666], [2.053, 4.012, -5.667], [-2.018, 4.011, -5.648], [-2.007, 6.022, -4.256], [-2.007, 10.037, -4.256], [2.007, 2.007, -4.256], [2.007, 6.022, -4.256], [0.0, 6.022, -2.844], [-4.015, 6.022, -2.844], [-4.015, 10.037, -2.844], [0.0, 2.007, -2.844], [0.0, 8.029, -1.422], [-4.015, 8.029, -1.422], [0.0, 0.0, -1.422], [0.0, 4.015, -1.422], [-2.007, 8.029, 0.0], [-6.022, 8.029, 0.0], [2.007, 4.015, 0.0], [-2.007, 4.015, 0.0], [-2.007, 6.022, 1.411], [-2.007, 10.037, 1.411], [2.007, 2.007, 1.411], [2.007, 6.022, 1.411], [0.0, 6.022, 2.822], [-4.015, 6.022, 2.822], [-4.015, 10.037, 2.822], [0.0, 2.007, 2.822], [0.0, 8.029, 4.245], [-4.015, 8.029, 4.245], [0.0, 0.0, 4.245], [0.0, 4.015, 4.245], [-2.016, 8.022, 5.712], [-6.012, 8.038, 5.688], [2.04, 4.05, 5.667], [-2.011, 3.941, 5.703], [-6.04, 6.039, 7.104], [-5.913, 10.085, 7.062], [-2.042, 5.954, 7.052], [1.962, 5.978, 7.203], [-0.096, 5.887, 8.63], [-4.027, 6.056, 8.686], [-3.903, 10.046, 8.898], [-0.447, 1.902, 9.196], [-1.985, 7.996, 9.375], [-6.12, 8.199, 9.311], [1.764, 3.758, 9.47], [-2.237, 3.987, 9.704], [-1.63, 7.943, 12.071], [-3.958, 6.229, 11.849], [-3.902, 9.875, 12.062], [-0.244, 1.761, 12.08], [1.892, 3.682, 12.182], [-6.077, 8.012, 12.043], [-2.802, 3.692, 12.431], [-0.384, 5.327, 12.74], [-0.954, 8.323, 14.783], [-3.773, 9.43, 15.219], [-3.258, 6.557, 16.492], [-6.037, 7.649, 14.829], [-1.817, 2.878, 14.923], [-5.305, 9.199, 17.91], [1.865, 3.099, 14.93], [-0.167, 5.364, 16.338], [-6.118, 5.903, 17.857], [-0.35, 1.057, 17.083], [-2.412, 3.579, 18.299]]}}, {"contact_face": "(10-10)", "contact_strains_percent": [0.9, -2.1], "area_angstrom2": 96.7, "formula": "Al25As56Ga23Tm42", "electron_barrier_eV": 0.49, "hole_barrier_eV": 1.25, "interface_energy_J_per_m2": -2.61, "rough_electron_barriers_at_the_semiconductors_upper_and_lower_faces_from_the_field_in_its_middle_eV": [0.69, 0.29], "k_mesh": [4, 4, 1], "largest_force_eV_per_angstrom": 0.124, "relaxation_settled": false, "thickest_mixed_layer_angstrom": 6.8, "contact_atoms": 42, "contact_atoms_over_3.6_angstrom_from_the_semiconductors": 1, "structure_from_the_learned_potential": {"lattice_angstrom": [[4.015, 8.029, 0.0], [-8.029, 8.029, 0.0], [-1.065, -0.453, 37.353]], "species": ["Tm", "Tm", "As", "Tm", "Tm", "Tm", "As", "As", "Tm", "As", "Tm", "Tm", "Al", "Tm", "As", "Al", "As", "As", "Tm", "Tm", "Tm", "Tm", "Al", "Tm", "Al", "Al", "Al", "Al", "As", "As", "As", "As", "As", "As", "Ga", "Ga", "Ga", "Ga", "Ga", "Ga", "As", "As", "As", "As", "As", "As", "Al", "Al", "Al", "Al", "Al", "Al", "As", "As", "As", "As", "As", "As", "Ga", "Ga", "Ga", "Ga", "Ga", "Ga", "As", "As", "As", "As", "As", "As", "Al", "Al", "Al", "Al", "Al", "Al", "As", "As", "As", "As", "As", "As", "Ga", "Ga", "Ga", "Ga", "Ga", "Ga", "As", "As", "As", "As", "As", "As", "Al", "Al", "Al", "Al", "Al", "Al", "As", "As", "As", "As", "As", "As", "Tm", "Tm", "Ga", "Ga", "Ga", "Tm", "Tm", "Tm", "Ga", "As", "As", "As", "Tm", "Tm", "Tm", "Tm", "As", "As", "Tm", "Ga", "Tm", "Tm", "Tm", "As", "As", "Tm", "Tm", "Tm", "Tm", "Tm", "Tm", "Tm", "Tm", "Tm", "Tm", "Tm", "Tm", "Tm", "Tm", "Tm"], "cartesian_positions_angstrom": [[-2.701, 4.249, -18.076], [0.174, 5.208, -16.743], [-5.622, 8.378, -17.359], [-2.908, 4.257, -14.97], [-2.011, 10.4, -14.826], [2.858, 6.299, -14.858], [-2.642, 13.133, -14.349], [-0.881, 1.085, -14.531], [-6.044, 8.109, -14.439], [-3.56, 7.03, -13.869], [0.655, 3.508, -13.939], [-0.832, 6.748, -13.352], [0.617, 9.786, -13.219], [-0.602, 12.76, -12.092], [-1.818, 10.062, -12.022], [-1.793, 3.721, -12.098], [1.747, 5.94, -12.221], [-5.914, 9.989, -12.041], [-3.966, 12.303, -11.849], [-0.727, 0.744, -11.718], [-3.781, 8.204, -11.178], [0.008, 8.4, -10.501], [-1.911, 5.86, -10.401], [0.604, 3.933, -10.412], [-6.142, 6.345, -10.014], [-2.029, 10.982, -9.713], [-6.195, 9.08, -9.616], [2.273, 6.632, -9.8], [-3.917, 6.041, -8.754], [-4.1, 10.046, -8.625], [-0.299, 1.86, -8.673], [-0.003, 10.226, -8.504], [-3.937, 13.954, -8.391], [0.004, 6.064, -8.595], [-3.956, 8.005, -7.179], [-3.966, 4.152, -7.095], [-0.05, 8.16, -7.079], [-4.023, 16.043, -7.042], [0.005, 3.933, -7.153], [-4.021, 11.962, -7.0], [-1.964, 12.046, -5.673], [-5.976, 8.031, -5.712], [1.975, 4.005, -5.681], [1.976, 8.026, -5.679], [-1.974, 4.033, -5.696], [-2.029, 8.028, -5.676], [-2.007, 10.037, -4.256], [-6.022, 6.022, -4.256], [-6.022, 10.037, -4.256], [2.007, 6.022, -4.256], [2.007, 10.037, -4.256], [-2.007, 6.022, -4.256], [0.0, 10.037, -2.844], [-4.015, 6.022, -2.844], [-4.015, 10.037, -2.844], [-4.015, 14.051, -2.844], [0.0, 2.007, -2.844], [0.0, 6.022, -2.844], [0.0, 12.044, -1.422], [-4.015, 8.029, -1.422], [-4.015, 12.044, -1.422], [0.0, 0.0, -1.422], [0.0, 4.015, -1.422], [0.0, 8.029, -1.422], [-2.007, 12.044, 0.0], [-6.022, 8.029, 0.0], [2.007, 4.015, 0.0], [2.007, 8.029, 0.0], [-2.007, 4.015, 0.0], [-2.007, 8.029, 0.0], [-2.007, 10.037, 1.411], [-6.022, 6.022, 1.411], [-6.022, 10.037, 1.411], [2.007, 6.022, 1.411], [2.007, 10.037, 1.411], [-2.007, 6.022, 1.411], [0.0, 10.037, 2.822], [-4.015, 6.022, 2.822], [-4.015, 10.037, 2.822], [-4.015, 14.051, 2.822], [0.0, 2.007, 2.822], [0.0, 6.022, 2.822], [0.0, 12.044, 4.245], [-4.015, 8.029, 4.245], [-4.015, 12.044, 4.245], [0.0, 0.0, 4.245], [0.0, 4.015, 4.245], [0.0, 8.029, 4.245], [-2.033, 12.039, 5.692], [-6.052, 7.969, 5.637], [2.029, 4.039, 5.709], [2.018, 7.976, 5.712], [-2.001, 4.036, 5.663], [-1.977, 8.03, 5.659], [-2.059, 14.044, 7.126], [-1.951, 6.038, 7.075], [-5.984, 9.983, 6.968], [2.076, 6.011, 7.232], [-2.066, 2.003, 7.002], [-2.093, 10.006, 7.091], [-3.981, 6.084, 8.385], [0.002, 6.013, 8.647], [0.06, 2.043, 8.386], [-3.967, 14.003, 8.845], [-4.111, 9.835, 8.544], [-0.09, 10.197, 8.529], [-6.661, 8.157, 10.18], [-0.581, 12.503, 10.478], [-3.312, 7.921, 10.053], [0.561, 3.916, 10.132], [-0.616, 8.204, 10.068], [1.813, 6.486, 10.85], [-1.9, 2.075, 10.243], [-4.352, 11.676, 10.57], [-4.884, 7.129, 12.2], [-2.56, 3.895, 12.329], [3.285, 8.494, 12.182], [-2.082, 10.548, 11.684], [-1.763, 6.589, 12.358], [0.203, 3.313, 13.142], [-2.213, 12.836, 13.547], [0.197, 9.498, 13.042], [2.946, 4.335, 13.271], [-1.413, 1.439, 15.239], [1.83, 6.726, 14.504], [-4.122, 6.842, 14.737], [-6.879, 8.203, 14.384], [-3.856, 9.619, 13.58], [-2.885, 4.134, 15.137], [-0.327, 5.275, 15.646], [-1.682, 10.761, 15.569], [-0.101, 2.957, 17.232], [-1.541, 7.901, 15.496], [3.336, 3.914, 16.234], [0.718, 9.328, 17.36], [-5.551, 5.303, 16.922], [-5.079, 8.562, 17.38], [1.238, 5.974, 18.388], [-2.495, 10.044, 18.626], [3.798, 7.499, 17.398], [-2.148, 6.267, 17.958], [2.093, 2.694, 20.206], [-0.397, 8.364, 20.963], [-3.183, 13.14, 20.145], [-1.187, 1.262, 20.218], [-4.044, 7.084, 20.69]]}, "structure_relaxed_in_r2scan": {"lattice_angstrom": [[4.015, 8.029, 0.0], [-8.029, 8.029, 0.0], [-1.092, -0.141, 36.393]], "species": ["Tm", "Tm", "As", "Tm", "Tm", "Tm", "As", "As", "Tm", "As", "Tm", "Tm", "Al", "Tm", "As", "Al", "As", "As", "Tm", "Tm", "Tm", "Tm", "Al", "Tm", "Al", "Al", "Al", "Al", "As", "As", "As", "As", "As", "As", "Ga", "Ga", "Ga", "Ga", "Ga", "Ga", "As", "As", "As", "As", "As", "As", "Al", "Al", "Al", "Al", "Al", "Al", "As", "As", "As", "As", "As", "As", "Ga", "Ga", "Ga", "Ga", "Ga", "Ga", "As", "As", "As", "As", "As", "As", "Al", "Al", "Al", "Al", "Al", "Al", "As", "As", "As", "As", "As", "As", "Ga", "Ga", "Ga", "Ga", "Ga", "Ga", "As", "As", "As", "As", "As", "As", "Al", "Al", "Al", "Al", "Al", "Al", "As", "As", "As", "As", "As", "As", "Tm", "Tm", "Ga", "Ga", "Ga", "Tm", "Tm", "Tm", "Ga", "As", "As", "As", "Tm", "Tm", "Tm", "Tm", "As", "As", "Tm", "Ga", "Tm", "Tm", "Tm", "As", "As", "Tm", "Tm", "Tm", "Tm", "Tm", "Tm", "Tm", "Tm", "Tm", "Tm", "Tm", "Tm", "Tm", "Tm", "Tm"], "cartesian_positions_angstrom": [[-2.77, 4.187, -18.034], [-0.258, 5.595, -16.422], [-5.774, 8.281, -17.139], [-2.884, 4.135, -14.855], [-2.05, 10.399, -14.725], [2.591, 6.38, -14.765], [-3.108, 13.051, -14.123], [-1.009, 1.125, -14.332], [-6.256, 8.129, -14.281], [-3.829, 6.894, -13.771], [0.514, 3.582, -13.82], [-1.061, 6.679, -13.242], [0.489, 9.752, -13.055], [-0.87, 12.725, -12.232], [-1.985, 9.992, -11.962], [-1.958, 3.76, -11.945], [1.573, 5.919, -12.177], [-6.068, 9.975, -11.985], [-4.182, 12.263, -11.612], [-0.916, 0.861, -11.545], [-3.928, 8.115, -11.21], [-0.134, 8.309, -10.488], [-2.027, 5.843, -10.271], [0.48, 3.946, -10.387], [-6.088, 6.321, -9.988], [-1.968, 10.983, -9.689], [-6.136, 9.118, -9.571], [2.148, 6.56, -9.769], [-3.956, 6.04, -8.648], [-4.024, 10.053, -8.589], [-0.244, 1.867, -8.628], [0.099, 10.176, -8.548], [-3.954, 14.003, -8.433], [-0.054, 6.063, -8.543], [-3.935, 8.016, -7.148], [-3.99, 4.092, -7.092], [-0.053, 8.179, -7.076], [-4.016, 16.036, -7.031], [0.0, 3.927, -7.136], [-4.041, 11.995, -7.047], [-1.995, 12.045, -5.674], [-5.974, 8.036, -5.694], [1.975, 4.005, -5.672], [1.977, 8.029, -5.672], [-1.983, 4.022, -5.685], [-2.011, 8.028, -5.644], [-2.007, 10.037, -4.256], [-6.022, 6.022, -4.256], [-6.022, 10.037, -4.256], [2.007, 6.022, -4.256], [2.007, 10.037, -4.256], [-2.007, 6.022, -4.256], [0.0, 10.037, -2.844], [-4.015, 6.022, -2.844], [-4.015, 10.037, -2.844], [-4.015, 14.051, -2.844], [0.0, 2.007, -2.844], [0.0, 6.022, -2.844], [0.0, 12.044, -1.422], [-4.015, 8.029, -1.422], [-4.015, 12.044, -1.422], [0.0, 0.0, -1.422], [0.0, 4.015, -1.422], [0.0, 8.029, -1.422], [-2.007, 12.044, 0.0], [-6.022, 8.029, 0.0], [2.007, 4.015, 0.0], [2.007, 8.029, 0.0], [-2.007, 4.015, 0.0], [-2.007, 8.029, 0.0], [-2.007, 10.037, 1.411], [-6.022, 6.022, 1.411], [-6.022, 10.037, 1.411], [2.007, 6.022, 1.411], [2.007, 10.037, 1.411], [-2.007, 6.022, 1.411], [0.0, 10.037, 2.822], [-4.015, 6.022, 2.822], [-4.015, 10.037, 2.822], [-4.015, 14.051, 2.822], [0.0, 2.007, 2.822], [0.0, 6.022, 2.822], [0.0, 12.044, 4.245], [-4.015, 8.029, 4.245], [-4.015, 12.044, 4.245], [0.0, 0.0, 4.245], [0.0, 4.015, 4.245], [0.0, 8.029, 4.245], [-2.016, 11.996, 5.698], [-6.016, 7.967, 5.648], [2.036, 4.026, 5.679], [1.999, 7.979, 5.662], [-2.01, 3.954, 5.672], [-1.985, 8.112, 5.637], [-2.002, 13.998, 7.116], [-1.964, 6.07, 6.915], [-5.956, 9.994, 7.007], [2.092, 6.014, 7.143], [-2.102, 1.901, 7.114], [-1.968, 10.028, 7.223], [-3.869, 5.852, 8.384], [-0.045, 6.144, 8.439], [0.048, 1.952, 8.305], [-3.967, 14.119, 8.685], [-4.036, 9.763, 8.548], [-0.002, 10.138, 8.821], [-6.914, 8.337, 10.22], [-0.667, 12.503, 10.579], [-3.498, 7.74, 10.006], [1.411, 3.363, 10.692], [-0.801, 8.008, 10.036], [1.688, 6.298, 10.666], [-1.284, 3.907, 9.564], [-3.947, 11.855, 10.311], [-5.159, 6.999, 12.079], [-2.417, 4.218, 12.035], [2.967, 8.452, 11.828], [-2.143, 10.454, 12.162], [-1.96, 7.002, 12.572], [-0.014, 3.329, 13.176], [-2.572, 12.886, 13.55], [0.56, 9.589, 12.279], [2.684, 4.682, 12.903], [-1.802, 1.654, 14.826], [1.433, 6.917, 14.262], [-4.37, 7.219, 14.486], [-7.31, 8.086, 14.024], [-4.849, 9.863, 12.871], [-3.32, 4.295, 14.713], [-0.753, 5.484, 14.913], [-1.662, 11.706, 16.112], [-0.638, 3.391, 16.696], [-2.504, 9.408, 14.904], [3.354, 4.459, 16.043], [0.317, 9.261, 16.823], [-5.74, 6.373, 16.911], [-5.707, 9.508, 16.569], [1.007, 5.952, 17.966], [-2.804, 10.072, 18.237], [3.356, 7.883, 17.009], [-2.298, 6.779, 16.888], [1.954, 2.998, 19.624], [-0.428, 8.741, 20.232], [-3.516, 13.324, 19.556], [-1.232, 1.908, 19.575], [-4.229, 7.351, 19.945]]}}, {"contact_face": "(10-10)", "contact_strains_percent": [3.1, -4.3], "area_angstrom2": 96.7, "formula": "Al24As58Ga24Tm43", "electron_barrier_eV": 0.45, "hole_barrier_eV": 1.29, "interface_energy_J_per_m2": -2.42, "rough_electron_barriers_at_the_semiconductors_upper_and_lower_faces_from_the_field_in_its_middle_eV": [0.52, 0.38], "k_mesh": [6, 2, 1], "largest_force_eV_per_angstrom": 0.068, "relaxation_settled": true, "thickest_mixed_layer_angstrom": 6.6, "contact_atoms": 43, "contact_atoms_over_3.6_angstrom_from_the_semiconductors": 6, "structure_from_the_learned_potential": {"lattice_angstrom": [[4.015, 4.015, 0.0], [-12.044, 12.044, 0.0], [-1.142, -0.387, 38.292]], "species": ["Tm", "Tm", "Tm", "Tm", "As", "Tm", "Tm", "Tm", "Tm", "Tm", "As", "As", "As", "Tm", "Tm", "Tm", "As", "As", "As", "Tm", "As", "Tm", "Tm", "Al", "Al", "Al", "Al", "Al", "Al", "As", "As", "As", "As", "As", "As", "Ga", "Ga", "Ga", "Ga", "Ga", "Ga", "As", "As", "As", "As", "As", "As", "Al", "Al", "Al", "Al", "Al", "Al", "As", "As", "As", "As", "As", "As", "Ga", "Ga", "Ga", "Ga", "Ga", "Ga", "As", "As", "As", "As", "As", "As", "Al", "Al", "Al", "Al", "Al", "Al", "As", "As", "As", "As", "As", "As", "Ga", "Ga", "Ga", "Ga", "Ga", "Ga", "As", "As", "As", "As", "As", "As", "Al", "Al", "Al", "Al", "Al", "Al", "As", "As", "As", "As", "As", "As", "Ga", "Tm", "Ga", "Ga", "Ga", "Ga", "Tm", "Ga", "Tm", "As", "Tm", "As", "Tm", "As", "Tm", "Tm", "As", "As", "As", "Tm", "Tm", "Tm", "As", "Tm", "Tm", "Tm", "Tm", "Tm", "As", "Tm", "Tm", "Tm", "Tm", "Tm", "Tm", "Tm", "Tm", "Tm", "Tm", "Tm", "Tm", "Tm"], "cartesian_positions_angstrom": [[-0.023, 8.297, -17.777], [-5.158, 12.001, -16.441], [1.745, 5.707, -16.024], [-8.106, 14.898, -15.935], [-4.238, 7.228, -15.205], [-2.452, 9.449, -15.212], [-6.251, 9.19, -15.09], [0.834, 1.827, -14.447], [-2.1, 5.382, -14.925], [-8.726, 11.17, -13.047], [2.427, 4.162, -13.813], [-0.231, 7.487, -15.02], [-6.706, 13.065, -14.142], [-4.368, 7.483, -12.344], [-4.625, 11.434, -12.79], [0.21, 3.793, -11.749], [-2.408, 9.567, -12.317], [-6.589, 9.396, -12.147], [-10.484, 13.153, -11.801], [-8.017, 14.67, -12.034], [-2.137, 5.482, -12.044], [-0.235, 7.591, -12.189], [-9.931, 12.027, -9.3], [1.936, 5.769, -10.224], [-5.4, 13.319, -10.526], [2.078, 3.094, -9.555], [-1.997, 9.2, -9.885], [-5.949, 10.644, -9.996], [-1.974, 6.526, -9.721], [-7.88, 14.042, -8.756], [-0.042, 2.117, -8.641], [0.074, 6.005, -8.502], [-4.072, 6.032, -8.572], [-7.899, 10.017, -8.577], [-3.993, 9.953, -8.63], [-0.086, 4.053, -7.049], [-0.084, 0.045, -7.118], [-0.008, 8.041, -7.098], [-7.911, 12.01, -7.04], [-4.064, 8.024, -7.098], [-3.894, 11.961, -7.175], [-5.921, 12.05, -5.71], [-10.034, 12.062, -5.742], [-2.028, 8.023, -5.696], [-6.023, 8.028, -5.653], [1.975, 4.003, -5.686], [-2.049, 4.014, -5.643], [-6.022, 10.037, -4.256], [-10.037, 10.037, -4.256], [-2.007, 6.022, -4.256], [-6.022, 6.022, -4.256], [2.007, 2.007, -4.256], [-2.007, 2.007, -4.256], [-4.015, 10.037, -2.844], [-8.029, 10.037, -2.844], [0.0, 6.022, -2.844], [-4.015, 6.022, -2.844], [-8.029, 14.051, -2.844], [0.0, 2.007, -2.844], [-8.029, 8.029, -1.422], [-8.029, 12.044, -1.422], [-4.015, 4.015, -1.422], [-4.015, 8.029, -1.422], [0.0, 0.0, -1.422], [0.0, 4.015, -1.422], [-6.022, 12.044, 0.0], [-10.037, 12.044, 0.0], [-2.007, 8.029, 0.0], [-6.022, 8.029, 0.0], [2.007, 4.015, 0.0], [-2.007, 4.015, 0.0], [-6.022, 10.037, 1.411], [-10.037, 10.037, 1.411], [-2.007, 6.022, 1.411], [-6.022, 6.022, 1.411], [2.007, 2.007, 1.411], [-2.007, 2.007, 1.411], [-4.015, 10.037, 2.822], [-8.029, 10.037, 2.822], [0.0, 6.022, 2.822], [-4.015, 6.022, 2.822], [-8.029, 14.051, 2.822], [0.0, 2.007, 2.822], [-8.029, 8.029, 4.245], [-8.029, 12.044, 4.245], [-4.015, 4.015, 4.245], [-4.015, 8.029, 4.245], [0.0, 0.0, 4.245], [0.0, 4.015, 4.245], [-6.049, 11.984, 5.696], [-10.04, 12.012, 5.615], [-1.99, 8.079, 5.685], [-6.034, 8.014, 5.752], [1.996, 4.006, 5.684], [-1.984, 4.03, 5.671], [-6.091, 14.039, 6.987], [-1.908, 6.065, 7.048], [-10.114, 13.971, 7.01], [-2.015, 10.025, 7.198], [-6.081, 10.006, 7.21], [-1.965, 2.034, 7.061], [-3.879, 6.187, 8.468], [-8.247, 9.955, 8.587], [-8.059, 14.15, 8.432], [0.077, 5.934, 8.551], [-4.093, 10.115, 8.804], [-0.035, 1.805, 8.632], [-3.301, 4.093, 9.591], [1.895, 3.772, 9.56], [-7.763, 12.092, 9.709], [-5.252, 12.099, 9.946], [-0.995, 3.297, 10.654], [-5.515, 8.292, 9.819], [-10.835, 11.922, 10.618], [-8.642, 13.707, 11.493], [0.202, 5.956, 11.525], [-1.085, 8.456, 11.436], [1.011, 2.798, 12.924], [-8.979, 8.575, 12.487], [-3.346, 6.724, 11.311], [2.865, 5.076, 12.144], [-7.258, 10.802, 12.286], [-2.955, 10.6, 11.846], [-1.949, 5.532, 13.478], [-9.294, 12.532, 13.742], [-5.059, 8.734, 12.645], [-6.909, 14.227, 14.029], [-0.291, 7.984, 14.268], [2.535, 5.154, 15.204], [-5.554, 13.122, 16.541], [-0.914, 4.532, 15.903], [-3.701, 7.377, 14.901], [-4.941, 10.85, 14.817], [-7.938, 11.526, 16.209], [1.846, 2.019, 16.158], [-2.241, 10.048, 14.637], [-7.15, 15.305, 17.615], [-2.665, 12.432, 16.424], [0.405, 6.991, 17.606], [-2.019, 9.308, 17.306], [-4.886, 10.099, 18.822], [-8.346, 13.001, 19.363], [1.475, 4.145, 18.914], [-9.882, 11.142, 21.843], [-3.133, 6.331, 18.315], [-5.919, 7.278, 20.313], [-8.44, 9.53, 19.362], [-11.801, 13.261, 20.36], [-1.724, 3.854, 20.189]]}, "structure_relaxed_in_r2scan": {"lattice_angstrom": [[4.015, 4.015, 0.0], [-12.044, 12.044, 0.0], [-1.536, 0.142, 37.427]], "species": ["Tm", "Tm", "Tm", "Tm", "As", "Tm", "Tm", "Tm", "Tm", "Tm", "As", "As", "As", "Tm", "Tm", "Tm", "As", "As", "As", "Tm", "As", "Tm", "Tm", "Al", "Al", "Al", "Al", "Al", "Al", "As", "As", "As", "As", "As", "As", "Ga", "Ga", "Ga", "Ga", "Ga", "Ga", "As", "As", "As", "As", "As", "As", "Al", "Al", "Al", "Al", "Al", "Al", "As", "As", "As", "As", "As", "As", "Ga", "Ga", "Ga", "Ga", "Ga", "Ga", "As", "As", "As", "As", "As", "As", "Al", "Al", "Al", "Al", "Al", "Al", "As", "As", "As", "As", "As", "As", "Ga", "Ga", "Ga", "Ga", "Ga", "Ga", "As", "As", "As", "As", "As", "As", "Al", "Al", "Al", "Al", "Al", "Al", "As", "As", "As", "As", "As", "As", "Ga", "Tm", "Ga", "Ga", "Ga", "Ga", "Tm", "Ga", "Tm", "As", "Tm", "As", "Tm", "As", "Tm", "Tm", "As", "As", "As", "Tm", "Tm", "Tm", "As", "Tm", "Tm", "Tm", "Tm", "Tm", "As", "Tm", "Tm", "Tm", "Tm", "Tm", "Tm", "Tm", "Tm", "Tm", "Tm", "Tm", "Tm", "Tm"], "cartesian_positions_angstrom": [[0.196, 8.106, -17.35], [-4.933, 12.007, -16.142], [1.59, 5.4, -15.746], [-8.05, 14.667, -15.793], [-4.052, 7.211, -14.908], [-2.268, 9.429, -15.06], [-6.031, 9.182, -14.967], [0.849, 1.704, -14.534], [-1.937, 5.329, -14.731], [-8.728, 10.8, -12.946], [2.515, 3.908, -13.66], [-0.056, 7.426, -14.648], [-6.714, 12.742, -13.988], [-4.121, 7.405, -12.148], [-4.426, 11.329, -12.627], [0.561, 3.594, -11.556], [-2.162, 9.506, -12.199], [-6.354, 9.264, -12.101], [-10.535, 12.82, -11.961], [-8.082, 14.302, -11.99], [-1.904, 5.368, -11.878], [-0.03, 7.51, -11.919], [-10.202, 11.958, -9.371], [2.068, 5.849, -10.125], [-5.563, 13.081, -10.41], [2.585, 3.291, -9.373], [-2.042, 9.155, -9.777], [-5.98, 10.482, -9.938], [-1.962, 6.471, -9.618], [-7.744, 13.428, -9.179], [0.255, 2.338, -8.768], [0.158, 6.13, -8.452], [-4.087, 6.014, -8.518], [-8.01, 9.952, -8.607], [-4.015, 9.937, -8.537], [-0.011, 4.116, -7.075], [-0.237, 0.107, -7.247], [0.009, 8.07, -7.024], [-7.972, 11.949, -7.104], [-4.096, 8.008, -7.061], [-3.96, 11.975, -7.15], [-5.982, 12.036, -5.699], [-10.112, 12.057, -5.796], [-2.046, 8.026, -5.666], [-6.058, 8.022, -5.634], [1.966, 4.043, -5.613], [-1.999, 4.024, -5.644], [-6.022, 10.037, -4.256], [-10.037, 10.037, -4.256], [-2.007, 6.022, -4.256], [-6.022, 6.022, -4.256], [2.007, 2.007, -4.256], [-2.007, 2.007, -4.256], [-4.015, 10.037, -2.844], [-8.029, 10.037, -2.844], [0.0, 6.022, -2.844], [-4.015, 6.022, -2.844], [-8.029, 14.051, -2.844], [0.0, 2.007, -2.844], [-8.029, 8.029, -1.422], [-8.029, 12.044, -1.422], [-4.015, 4.015, -1.422], [-4.015, 8.029, -1.422], [0.0, 0.0, -1.422], [0.0, 4.015, -1.422], [-6.022, 12.044, 0.0], [-10.037, 12.044, 0.0], [-2.007, 8.029, 0.0], [-6.022, 8.029, 0.0], [2.007, 4.015, 0.0], [-2.007, 4.015, 0.0], [-6.022, 10.037, 1.411], [-10.037, 10.037, 1.411], [-2.007, 6.022, 1.411], [-6.022, 6.022, 1.411], [2.007, 2.007, 1.411], [-2.007, 2.007, 1.411], [-4.015, 10.037, 2.822], [-8.029, 10.037, 2.822], [0.0, 6.022, 2.822], [-4.015, 6.022, 2.822], [-8.029, 14.051, 2.822], [0.0, 2.007, 2.822], [-8.029, 8.029, 4.245], [-8.029, 12.044, 4.245], [-4.015, 4.015, 4.245], [-4.015, 8.029, 4.245], [0.0, 0.0, 4.245], [0.0, 4.015, 4.245], [-6.052, 11.971, 5.688], [-10.045, 12.038, 5.6], [-1.981, 8.072, 5.692], [-6.025, 8.01, 5.745], [2.002, 4.001, 5.668], [-1.976, 4.008, 5.651], [-6.112, 14.055, 6.965], [-1.888, 6.027, 7.044], [-10.085, 13.985, 7.024], [-1.98, 10.029, 7.246], [-6.071, 9.995, 7.24], [-1.91, 2.011, 7.066], [-3.822, 6.172, 8.46], [-8.265, 9.963, 8.504], [-8.063, 14.181, 8.442], [0.126, 5.853, 8.526], [-4.071, 10.08, 8.824], [0.009, 1.799, 8.643], [-3.31, 4.059, 9.539], [1.906, 3.754, 9.625], [-7.786, 12.068, 9.677], [-5.27, 12.076, 9.83], [-1.015, 3.298, 10.612], [-5.698, 8.622, 10.201], [-10.86, 11.93, 10.703], [-8.635, 13.697, 11.477], [0.109, 5.936, 11.452], [-1.064, 8.446, 11.388], [0.978, 2.801, 12.922], [-9.016, 8.536, 12.34], [-3.419, 6.814, 11.21], [2.783, 5.113, 12.065], [-7.206, 10.668, 12.237], [-2.939, 10.617, 11.752], [-1.976, 5.508, 13.312], [-9.386, 12.412, 13.586], [-4.973, 8.684, 12.752], [-6.893, 14.075, 13.947], [-0.306, 7.922, 14.176], [2.526, 5.085, 15.267], [-5.262, 13.09, 16.229], [-1.001, 4.434, 15.723], [-3.622, 7.24, 14.873], [-4.794, 10.839, 14.647], [-7.792, 11.528, 16.023], [1.812, 1.96, 16.072], [-2.16, 10.014, 14.483], [-7.033, 15.015, 17.385], [-2.374, 12.433, 16.438], [0.19, 6.993, 17.358], [-2.25, 9.265, 17.138], [-5.051, 10.798, 18.395], [-8.697, 13.166, 18.971], [1.245, 4.174, 18.609], [-10.182, 11.418, 21.178], [-3.066, 6.172, 18.133], [-5.792, 7.679, 19.729], [-8.235, 9.843, 19.049], [-11.946, 13.284, 19.452], [-1.951, 3.611, 19.908]]}}], "notes_on_the_results": {"notes": ["in cells 1, 2 and 3 the two interfaces together are rich in the semiconductor's anions, as the search could choose among a face's endings and add atoms; a real contact with fewer to draw on could have another barrier", "the relaxation of cell 2 stopped before it had settled, so those values aren't a fully relaxed interface's", "at electron barriers under 0.18 eV the Fermi level is inside r²SCAN's own conduction band, whose electrons may hold the barrier up", "in all of its cells the two crystals have mixed, so the interface isn't abrupt: the barrier there is that of the mixed layer found, and not of the contact's own crystal and face, and the interface energy includes the heat of that reaction, as far as this thin cell and short search let it go", "the search could add or remove atoms at the chemical potentials given, as if from a reservoir, and the interface energy includes what that gained; had the two crystals been their only source, with pure elements left over or the alloy's proportions shifted, the same cells would give −2.19 J/m², or less if those elements reacted in turn", "in cells 1, 2 and 3 the thin contact has sheared, changed its structure or lost its order, as most atoms in its middle have left its crystal's sites, and the interface energy includes what that gained", "the learned potential has this contact's own cell up to 4% from r²SCAN's, so its choice of cells, and the strain energy that the interface energy rests on, are less sure", "along (001) this ordered alloy is a stack of pure planes, and the search tried only three of each face's four endings, so which parent compound's layer meets the contact, and a surplus of up to a plane, may come from that limit or from only a slight preference"]}, "run_times": ["structure search with the learned potential PET-MAD, 3 runs (94 to 149 atoms): 430 to 560 s each on 16 vCPUs (AMD EPYC).", "r²SCAN relaxation in our DFT code, 3 runs (94 to 149 atoms): 183 to 1,634 s each on 16 vCPUs (AMD EPYC, Intel Xeon).", "r²SCAN single point in our DFT code (94 atoms): 268 s on 16 vCPUs (AMD EPYC).", "r²SCAN single point in our DFT code, 2 runs (146 to 149 atoms): 132 to 169 s each on 60 vCPUs (AMD EPYC, Intel Xeon)."]}